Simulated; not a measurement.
{"material": "amorphous SiO₂/largely crystalline HfO₂ with an oxide layer of 75% Al and 25% Te", "family": "dipole layers between amorphous silica and largely crystalline hafnia", "design": {"dopant": "Al", "codopant": "Te", "share": 25}, "added_cations_1e14_per_cm2": {"Al": 5.44, "Te": 1.81}, "method": "Learned potentials made this structure. NEP89 quenched the two films, and PET-MAD relaxed them, and then, with every mass set to 25 u, melted the middle of the stack at 5000 K, held it at 3200 K for 4.5 ps, cooled it to 1400 K in 9 ps and then to 100 K, and relaxed it. r²SCAN at 500 eV (PAW, Γ point, dipole correction) then relaxed it for up to 12 steps, towards 0.12 eV/Å. Atoms tagged 0 stayed where the potentials put them, and those tagged 2 moved as one body. The undoped stacks' and crystalline oxides' values were calculated beforehand in the DFT code, with the same PAW files. A threshold shift is the vacuum step of a blank, which is the same stack with a layer of HfO₂, less this stack's.", "check_against_measurements": "This method missed its check: for six elements, differences between mean shifts were 0.32 V off, where 0.25 was allowed and predicting no change gives 0.44. That supports a large change's direction, and not its size. The other quantities are unchecked. Measured with Al alone, in other stacks: +40 mV for each 10¹⁴/cm² (Suarez-Segovia et al., IEEE Electron Device Letters), and +0.12 V for 0.56 nm of its oxide (Zheng et al., IEEE Transactions on Electron Devices, 2022). No measured shift was compared for Te.", "limits": "There is no silicon channel, gate metal or fixed charge, and the layer was put at the interface by hand. The potentials have no explicit long-range electrostatics. PET-MAD's energies favour large dipoles more than r²SCAN's do, so it probably exaggerates differences between layers. The slab's free faces can set its gap. The melt's height is fixed by an assumed volume for each oxide, which the added thickness mostly repeats.", "note": "This is one small glass. Its step scatters from glass to glass by 0.6 to 1.2 V, depending on the layer, so only the mean of many is a prediction. A state's shares are as the DFT code divides it among the atoms, and another division would give other shares.", "zero_of_the_shifts": "The blank only adds HfO₂ to HfO₂, which should shift nothing, yet its vacuum step lies 0.26 ± 0.05 V from that of the stack with no layer, for an unknown cause. So the zero of these shifts is unsure by about that much, and those from the blank were mostly more negative than the measured ones. This layer's mean shift is negative from the blank and positive from the stack with no layer, so the calculation doesn't show which way it moves a threshold.", "threshold_shift_of_all_cells_V": {"mean": -0.056, "standard_error": 0.079, "cells": 127, "mean_from_the_stack_with_no_layer": 0.21}, "r2SCAN": {"vacuum_step_hafnia_less_silica_eV": -2.728, "slab_gap_eV": 2.134, "highest_filled_state_shares": {"Si": 0.08, "O": 0.92, "Hf": 0.0, "Te": 0.0, "Al": 0.0}, "lowest_empty_state_shares": {"Si": 0.0, "O": 0.4, "Hf": 0.1, "Te": 0.49, "Al": 0.0}, "threshold_shift_V": 1.877, "largest_force_left_eV_per_angstrom": 0.095, "dopants": {"Al": {"effective_coordination_number": 4.0, "oxygen_bond_angstrom": 1.777, "share_of_its_oxygens_on_Si": 0.35, "share_of_its_oxygens_on_Hf": 0.5}, "Te": {"effective_coordination_number": 2.99, "oxygen_bond_angstrom": 1.89, "share_of_its_oxygens_on_Si": 0.17, "share_of_its_oxygens_on_Hf": 0.67}}, "Si_O_Si_bridges": 42, "oxygens_on_one_Si": 11, "O_O_bonds": 0}, "structure_from_the_learned_potentials": {"cell_angstrom": [10.5, 10.5, 29.0], "elements": "Si O Si O O O O O O Si O O O O Si Si O Si O Si O O O O Si O Si Si O O Si O O Si Si Si O O O Si O Si O O O Si Si Si Si O O O O O O O O O O O Si Si O O Si O O Si O O O O O O O Hf Hf O O Hf O O O Hf O O Hf O Hf O O Hf O Hf O O Hf Hf O O Hf O O Hf O O O O Hf Hf Hf O O O O O Hf O Hf O O O O O O O O Hf Hf O O O Hf Hf Hf O O O O O O Hf Hf O Te O O Al Te Al O O O O Al O Al O Al O O O Al O O", "tags": "000101000011010100011110011110011111011001010010000110010001110111100011112121111121212121212111112212112121222211122122222112111221221212221222111111111111111111111", "positions_angstrom": [[9.522, 5.212, 6.53], [1.116, 10.161, 7.741], [8.882, 2.516, 6.523], [4.571, 0.663, 11.59], [2.77, 6.05, 5.698], [6.8, 1.015, 13.336], [8.828, 3.955, 5.746], [6.67, 3.954, 9.096], [2.35, 8.626, 5.816], [1.227, 9.735, 6.151], [10.225, 5.862, 12.241], [8.192, 4.236, 12.674], [7.623, 1.512, 6.256], [4.87, 8.071, 10.335], [9.323, 7.994, 6.47], [3.352, 4.409, 9.278], [2.025, 3.406, 5.435], [4.542, 7.228, 8.981], [2.175, 1.933, 7.486], [3.058, 0.611, 11.207], [8.096, 0.091, 11.214], [0.689, 1.82, 9.585], [2.312, 2.004, 11.608], [5.944, 7.46, 8.162], [6.15, 8.318, 6.782], [2.27, 9.975, 12.066], [9.028, 8.647, 15.002], [0.308, 8.326, 9.211], [2.794, 0.307, 9.615], [8.635, 5.38, 7.898], [1.447, 2.0, 6.029], [7.487, 8.38, 10.121], [6.404, 2.343, 10.986], [6.279, 7.901, 11.151], [9.469, 4.497, 11.758], [1.235, 2.849, 10.764], [1.71, 0.561, 5.308], [4.256, 3.105, 9.578], [6.418, 6.455, 11.877], [3.375, 7.465, 6.266], [9.518, 6.581, 5.688], [7.425, 10.223, 12.668], [7.717, 8.217, 6.362], [4.215, 5.744, 9.588], [3.365, 7.484, 7.891], [2.111, 4.739, 6.412], [0.279, 6.626, 13.548], [8.258, 4.146, 8.873], [6.875, 0.624, 7.423], [3.033, 4.495, 7.707], [9.944, 7.774, 7.976], [6.31, 9.03, 12.352], [0.072, 3.286, 11.804], [5.924, 9.937, 6.875], [8.842, 2.826, 8.121], [9.913, 9.466, 9.883], [4.935, 7.755, 5.811], [0.576, 4.932, 6.91], [10.242, 9.147, 5.782], [1.51, 7.665, 9.851], [8.314, 9.769, 9.825], [5.818, 2.665, 9.567], [5.98, 1.523, 8.415], [3.783, 8.127, 13.302], [2.368, 8.939, 13.248], [9.035, 4.555, 10.212], [8.358, 9.491, 13.791], [1.67, 0.915, 8.638], [10.326, 1.927, 6.152], [8.086, 10.448, 8.268], [1.968, 4.16, 10.112], [1.126, 7.963, 13.16], [8.385, 5.981, 20.041], [1.654, 10.12, 17.758], [1.422, 4.664, 23.688], [3.022, 4.513, 19.476], [8.428, 6.109, 22.157], [9.242, 4.335, 15.421], [4.168, 1.664, 14.026], [10.377, 10.075, 19.567], [1.506, 7.624, 16.528], [1.646, 0.734, 19.969], [6.67, 2.273, 21.682], [10.186, 4.723, 19.629], [1.416, 2.221, 23.625], [10.142, 5.972, 18.134], [3.171, 3.516, 23.264], [1.452, 5.837, 20.093], [6.672, 3.523, 23.268], [3.426, 4.194, 15.391], [4.925, 9.915, 23.684], [2.639, 5.882, 15.836], [10.169, 7.516, 21.666], [1.349, 7.308, 18.524], [8.326, 0.307, 19.985], [1.289, 8.71, 20.121], [1.717, 1.736, 18.01], [5.12, 1.923, 17.533], [6.675, 10.243, 21.871], [8.428, 9.921, 23.682], [6.813, 4.761, 19.573], [3.175, 4.987, 21.872], [5.759, 2.978, 15.932], [8.224, 1.816, 18.504], [10.172, 10.242, 21.86], [4.916, 10.48, 20.0], [3.17, 2.266, 21.676], [8.042, 8.156, 16.221], [4.926, 0.858, 22.162], [10.175, 8.77, 23.25], [1.423, 0.855, 22.149], [10.164, 2.27, 21.67], [3.595, 2.736, 18.632], [2.562, 5.514, 17.85], [7.088, 8.452, 19.04], [8.424, 2.228, 23.633], [4.926, 6.106, 22.161], [8.382, 2.3, 16.529], [3.177, 8.768, 23.254], [6.686, 7.521, 21.675], [3.179, 7.515, 21.671], [3.177, 10.239, 21.863], [4.919, 4.667, 23.692], [3.277, 7.991, 18.698], [6.463, 3.163, 18.434], [1.425, 7.473, 23.62], [4.902, 5.255, 19.947], [7.285, 4.385, 16.074], [8.33, 7.385, 18.036], [8.435, 7.477, 23.632], [6.674, 4.994, 21.878], [2.318, 9.806, 14.737], [8.423, 0.862, 22.156], [1.424, 6.101, 22.153], [3.074, 9.563, 19.721], [4.918, 2.224, 23.638], [6.618, 5.397, 14.628], [4.93, 7.474, 23.63], [8.424, 4.672, 23.689], [10.174, 4.988, 21.868], [6.567, 0.621, 18.113], [6.68, 8.771, 23.26], [10.171, 3.517, 23.26], [1.426, 9.915, 23.675], [5.299, 8.025, 14.5], [10.173, 9.629, 15.601], [3.47, 1.111, 16.682], [5.537, 1.873, 12.44], [9.816, 2.559, 15.242], [6.61, 10.004, 19.61], [9.545, 7.223, 14.411], [5.414, 3.665, 13.056], [1.26, 5.707, 14.43], [1.175, 3.418, 19.165], [3.744, 0.382, 15.079], [5.035, 9.709, 15.286], [4.576, 3.273, 14.553], [0.845, 2.512, 16.326], [1.262, 9.316, 16.179], [4.249, 7.026, 15.699], [9.967, 8.521, 18.415], [8.606, 3.459, 19.581], [6.634, 4.984, 12.862], [7.191, 5.597, 17.695], [10.137, 1.202, 18.345]]}, "structure_after_r2SCAN": {"cell_angstrom": [10.5, 10.5, 29.0], "elements": "Si O Si O O O O O O Si O O O O Si Si O Si O Si O O O O Si O Si Si O O Si O O Si Si Si O O O Si O Si O O O Si Si Si Si O O O O O O O O O O O Si Si O O Si O O Si O O O O O O O Hf Hf O O Hf O O O Hf O O Hf O Hf O O Hf O Hf O O Hf Hf O O Hf O O Hf O O O O Hf Hf Hf O O O O O Hf O Hf O O O O O O O O Hf Hf O O O Hf Hf Hf O O O O O O Hf Hf O Te O O Al Te Al O O O O Al O Al O Al O O O Al O O", "tags": "000101000011010100011110011110011111011001010010000110010001110111100011112121111121212121212111112212112121222211122122222112111221221212221222111111111111111111111", "positions_angstrom": [[9.522, 5.212, 6.53], [1.116, 10.161, 7.741], [8.882, 2.516, 6.523], [4.578, 0.645, 11.581], [2.77, 6.05, 5.698], [6.792, 1.04, 13.309], [8.828, 3.955, 5.746], [6.67, 3.954, 9.096], [2.35, 8.626, 5.816], [1.227, 9.735, 6.151], [10.199, 5.904, 12.202], [8.224, 4.229, 12.693], [7.623, 1.512, 6.256], [4.884, 8.085, 10.328], [9.323, 7.994, 6.47], [3.357, 4.417, 9.271], [2.025, 3.406, 5.435], [4.542, 7.228, 8.981], [2.175, 1.933, 7.486], [3.07, 0.622, 11.175], [8.092, 0.152, 11.151], [0.698, 1.82, 9.599], [2.334, 2.018, 11.602], [5.944, 7.46, 8.162], [6.15, 8.318, 6.782], [2.249, 9.987, 12.0], [9.072, 8.752, 14.903], [0.316, 8.345, 9.196], [2.82, 0.327, 9.589], [8.635, 5.38, 7.898], [1.447, 2.0, 6.029], [7.524, 8.395, 10.1], [6.401, 2.338, 10.967], [6.311, 7.924, 11.111], [9.482, 4.512, 11.744], [1.254, 2.863, 10.756], [1.71, 0.561, 5.308], [4.252, 3.108, 9.575], [6.462, 6.478, 11.838], [3.375, 7.465, 6.266], [9.518, 6.581, 5.688], [7.438, 10.28, 12.6], [7.717, 8.217, 6.362], [4.218, 5.749, 9.6], [3.365, 7.484, 7.891], [2.111, 4.739, 6.412], [0.279, 6.65, 13.506], [8.258, 4.146, 8.873], [6.875, 0.624, 7.423], [3.033, 4.495, 7.707], [9.944, 7.774, 7.976], [6.347, 9.055, 12.314], [0.103, 3.319, 11.816], [5.924, 9.937, 6.875], [8.842, 2.826, 8.121], [9.935, 9.496, 9.874], [4.935, 7.755, 5.811], [0.576, 4.932, 6.91], [10.242, 9.147, 5.782], [1.51, 7.692, 9.858], [8.338, 9.789, 9.796], [5.814, 2.668, 9.551], [5.98, 1.523, 8.415], [3.848, 8.185, 13.216], [2.408, 8.951, 13.17], [9.033, 4.542, 10.213], [8.433, 9.573, 13.675], [1.67, 0.915, 8.638], [10.326, 1.927, 6.152], [8.086, 10.448, 8.268], [1.974, 4.175, 10.112], [1.197, 7.941, 13.134], [8.413, 6.059, 19.902], [1.676, 10.213, 17.643], [1.445, 4.757, 23.534], [3.049, 4.598, 19.345], [8.45, 6.202, 22.004], [9.249, 4.487, 15.412], [4.18, 1.718, 13.941], [10.402, 10.173, 19.412], [1.529, 7.707, 16.41], [1.649, 0.853, 19.827], [6.693, 2.366, 21.528], [10.207, 4.815, 19.483], [1.438, 2.313, 23.471], [10.167, 6.065, 17.999], [3.193, 3.609, 23.11], [1.472, 5.928, 19.953], [6.695, 3.616, 23.114], [3.42, 4.25, 15.298], [4.948, 10.008, 23.53], [2.646, 5.944, 15.723], [10.192, 7.609, 21.513], [1.382, 7.402, 18.398], [8.342, 0.419, 19.829], [1.336, 8.824, 19.979], [1.724, 1.854, 17.854], [5.124, 1.99, 17.413], [6.698, 10.336, 21.717], [8.45, 10.014, 23.528], [6.841, 4.847, 19.409], [3.198, 5.08, 21.718], [5.74, 3.027, 15.814], [8.26, 1.9, 18.303], [10.194, 10.335, 21.707], [4.952, 10.612, 19.834], [3.192, 2.359, 21.522], [8.059, 8.301, 16.117], [4.948, 0.95, 22.008], [10.198, 8.863, 23.096], [1.445, 0.947, 21.996], [10.186, 2.363, 21.516], [3.613, 2.837, 18.494], [2.603, 5.608, 17.734], [7.128, 8.554, 18.907], [8.446, 2.321, 23.48], [4.948, 6.198, 22.007], [8.403, 2.36, 16.32], [3.199, 8.861, 23.1], [6.708, 7.614, 21.522], [3.201, 7.607, 21.518], [3.2, 10.332, 21.71], [4.942, 4.76, 23.538], [3.311, 8.105, 18.548], [6.499, 3.267, 18.238], [1.447, 7.566, 23.466], [4.929, 5.331, 19.808], [7.264, 4.433, 15.998], [8.356, 7.487, 17.892], [8.457, 7.57, 23.479], [6.697, 5.087, 21.725], [2.372, 9.84, 14.647], [8.446, 0.954, 22.002], [1.447, 6.194, 22.0], [3.092, 9.695, 19.53], [4.94, 2.316, 23.484], [6.602, 5.433, 14.56], [4.953, 7.567, 23.477], [8.447, 4.764, 23.535], [10.196, 5.081, 21.714], [6.606, 0.706, 17.947], [6.703, 8.864, 23.106], [10.193, 3.61, 23.106], [1.448, 10.008, 23.521], [5.333, 8.094, 14.435], [10.214, 9.73, 15.503], [3.476, 1.179, 16.57], [5.528, 1.886, 12.406], [9.841, 2.75, 15.068], [6.645, 10.114, 19.434], [9.573, 7.306, 14.362], [5.412, 3.71, 12.971], [1.206, 5.679, 14.39], [1.197, 3.522, 19.01], [3.782, 0.423, 14.981], [5.064, 9.759, 15.242], [4.563, 3.336, 14.452], [0.838, 2.629, 16.186], [1.297, 9.396, 16.062], [4.252, 7.089, 15.591], [10.003, 8.607, 18.292], [8.635, 3.546, 19.387], [6.654, 5.0, 12.795], [7.2, 5.715, 17.571], [10.164, 1.296, 18.193]]}, "run_times": ["melt and quench of 2 cells with the learned potential PET-MAD, 64 runs (165 atoms): 1,908 to 4,987 s each on 4 vCPUs (AMD EPYC, Intel Xeon).", "r²SCAN relaxation, 128 runs (165 atoms): 108 to 736 s each on 16 vCPUs (AMD EPYC, Intel Xeon).", "HSE06 single point, 4 runs (165 atoms): 373 to 729 s each on 16 vCPUs (AMD EPYC, Intel Xeon)."]}